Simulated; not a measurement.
{"series": "A film of tetragonal (P4mm) PbTiO₃ (001), 21 cation planes thick, ending in PbO, at the polar bulk's lattice, between two like electrodes", "what_changes": "both electrodes", "about": "These values are gathered from the members' own records, and the series may have further members that aren't given here. A pair of members is compared in the methods that have both. The methods disagree on it if two put it in opposite orders, each by more than any stated margin, and it's otherwise too close to tell if one is within that margin. Signs are counted likewise. A percentage is null where the mean size is within the margin. Agreement between methods doesn't show that they're right.", "quantities": [{"quantity": "the electron barrier at the top electrode, with the polarisation pointing towards it, with HSE06's band edges, in eV", "methods_and_checks": ["Each is a shorted, periodic stack at 0 K, relaxed in r²SCAN+rVV10 in VASP from one domain, with interfaces that the learned potential PET-MAD proposed. The other methods are single points on that structure. The electrodes are strained onto the film, by amounts and in cells that can differ between members. An alloy is one ordered arrangement. A stack with an electrode of pure Fe, Co or Ni has collinear spin, and any other has no spin, even if it's magnetic. A barrier is the distance from the Fermi level to the film's band edge, extrapolated to its outermost cations along the straight line of the electrostatic potential at its middle's atoms, whose slope is the field. In a polar (001) fluorite that line is fitted with a tail from each face, which falls to 31% a plane, so its field is the one that the middle would have without the faces' distortions. The values with HSE06's edges are r²SCAN+rVV10's, moved by HSE06's shift of the edge in the film's bulk, so for one bulk their changes are r²SCAN+rVV10's own. These ideal interfaces miss our marks against measured ones, which are rough, oxidised and full of defects. Our 52 barriers with HSE06's edges are a mean of 0.6 eV (28%) off, counting three that we couldn't calculate as wholly wrong, and their changes between electrodes 0.47 eV (94%), with 71% of signs right. In GaN the Fermi level always came out too near the valence band, by up to 1.2 eV. In our own tests, HSE06 in the whole stack differed from its edges alone by a mean of 0.15 eV, and by up to 0.7 (25%). An electrode twice as thick moved two stacks' barriers by up to 0.07 eV (3%), and Quantum ESPRESSO matched VASP's PBEsol barriers to a mean of 0.01 eV (under 1%). Faces of nearly the same energy can have very different barriers, and the search can miss a lower one. Between HfO₂, Hf₀.₅Zr₀.₅O₂ and ZrO₂ on one electrode, beyond the usual shift between those films, 30% of the barriers differed by over 0.25 eV (14% of their mean), and the worst by 2.5 eV, which can reverse the change on switching. So such a difference may come from the face that was found, and not from the film or electrode."], "members": [{"member": "Pt(001)", "note": "Its cell has 15 Å², with an electrode strained by up to 1%.", "HSE06's edges on r²SCAN+rVV10's line-up": 1.45}, {"member": "RuO₂-ended SrRuO₃(001)", "note": "Its cell has 15 Å², with an electrode strained by up to 1%. It has doubts on the k-mesh, spin and carriers that may spill into the film in r²SCAN+rVV10.", "HSE06's edges on r²SCAN+rVV10's line-up": 0.49}]}, {"quantity": "the electron barrier at the top electrode, with the polarisation pointing towards it, in eV", "methods_and_checks": ["Each is a shorted, periodic stack at 0 K, relaxed in r²SCAN+rVV10 in VASP from one domain, with interfaces that the learned potential PET-MAD proposed. The other methods are single points on that structure. The electrodes are strained onto the film, by amounts and in cells that can differ between members. An alloy is one ordered arrangement. A stack with an electrode of pure Fe, Co or Ni has collinear spin, and any other has no spin, even if it's magnetic. A barrier is the distance from the Fermi level to the film's band edge, extrapolated to its outermost cations along the straight line of the electrostatic potential at its middle's atoms, whose slope is the field. In a polar (001) fluorite that line is fitted with a tail from each face, which falls to 31% a plane, so its field is the one that the middle would have without the faces' distortions. These ideal interfaces miss our marks against measured ones, which are rough, oxidised and full of defects. Our 52 barriers with HSE06's edges are a mean of 0.6 eV (28%) off, counting three that we couldn't calculate as wholly wrong, and their changes between electrodes 0.47 eV (94%), with 71% of signs right. In GaN the Fermi level always came out too near the valence band, by up to 1.2 eV. In our own tests, HSE06 in the whole stack differed from its edges alone by a mean of 0.15 eV, and by up to 0.7 (25%). An electrode twice as thick moved two stacks' barriers by up to 0.07 eV (3%), and Quantum ESPRESSO matched VASP's PBEsol barriers to a mean of 0.01 eV (under 1%). Faces of nearly the same energy can have very different barriers, and the search can miss a lower one. Between HfO₂, Hf₀.₅Zr₀.₅O₂ and ZrO₂ on one electrode, beyond the usual shift between those films, 30% of the barriers differed by over 0.25 eV (14% of their mean), and the worst by 2.5 eV, which can reverse the change on switching. So such a difference may come from the face that was found, and not from the film or electrode."], "members": [{"member": "Pt(001)", "note": "Its cell has 15 Å², with an electrode strained by up to 1%.", "r²SCAN+rVV10": 0.92, "PBEsol": 0.74, "LDA": 0.67, "RPBE": 0.76, "TASK": 1.11}, {"member": "RuO₂-ended SrRuO₃(001)", "note": "Its cell has 15 Å², with an electrode strained by up to 1%. It has doubts on the k-mesh, spin and carriers that may spill into the film in r²SCAN+rVV10.", "r²SCAN+rVV10": -0.03, "PBEsol": -0.17, "LDA": -0.19, "RPBE": -0.15, "TASK": 0.05}], "agreement": {"margin": 0.05, "all methods": {"on_each_member's_sign": {"agree": 1, "disagree": 0, "too_close_to_tell": 1}, "on_each_pair's_order": {"agree": 1, "disagree": 0}}, "PBEsol against r²SCAN+rVV10": {"on_each_member's_sign": {"agree": 1, "disagree": 0, "too_close_to_tell": 1}, "on_each_pair's_order": {"agree": 1, "disagree": 0}, "mean_difference": -0.16, "mean_absolute_difference_as_percent_of_the_mean_size": 33.7, "mean_absolute_difference_in_changes_between_members_as_percent_of_their_mean_size": 4.2}, "LDA against r²SCAN+rVV10": {"on_each_member's_sign": {"agree": 1, "disagree": 0, "too_close_to_tell": 1}, "on_each_pair's_order": {"agree": 1, "disagree": 0}, "mean_difference": -0.205, "mean_absolute_difference_as_percent_of_the_mean_size": 43.2, "mean_absolute_difference_in_changes_between_members_as_percent_of_their_mean_size": 9.5}, "RPBE against r²SCAN+rVV10": {"on_each_member's_sign": {"agree": 1, "disagree": 0, "too_close_to_tell": 1}, "on_each_pair's_order": {"agree": 1, "disagree": 0}, "mean_difference": -0.14, "mean_absolute_difference_as_percent_of_the_mean_size": 29.5, "mean_absolute_difference_in_changes_between_members_as_percent_of_their_mean_size": 4.2}, "TASK against r²SCAN+rVV10": {"on_each_member's_sign": {"agree": 1, "disagree": 0, "too_close_to_tell": 1}, "on_each_pair's_order": {"agree": 1, "disagree": 0}, "mean_difference": 0.135, "mean_absolute_difference_as_percent_of_the_mean_size": 28.4, "mean_absolute_difference_in_changes_between_members_as_percent_of_their_mean_size": 11.6}}}, {"quantity": "the electron barrier at the top electrode, with the polarisation pointing away from it, with HSE06's band edges, in eV", "methods_and_checks": ["Each is a shorted, periodic stack at 0 K, relaxed in r²SCAN+rVV10 in VASP from one domain, with interfaces that the learned potential PET-MAD proposed. The other methods are single points on that structure. The electrodes are strained onto the film, by amounts and in cells that can differ between members. An alloy is one ordered arrangement. A stack with an electrode of pure Fe, Co or Ni has collinear spin, and any other has no spin, even if it's magnetic. A barrier is the distance from the Fermi level to the film's band edge, extrapolated to its outermost cations along the straight line of the electrostatic potential at its middle's atoms, whose slope is the field. In a polar (001) fluorite that line is fitted with a tail from each face, which falls to 31% a plane, so its field is the one that the middle would have without the faces' distortions. The values with HSE06's edges are r²SCAN+rVV10's, moved by HSE06's shift of the edge in the film's bulk, so for one bulk their changes are r²SCAN+rVV10's own. These ideal interfaces miss our marks against measured ones, which are rough, oxidised and full of defects. Our 52 barriers with HSE06's edges are a mean of 0.6 eV (28%) off, counting three that we couldn't calculate as wholly wrong, and their changes between electrodes 0.47 eV (94%), with 71% of signs right. In GaN the Fermi level always came out too near the valence band, by up to 1.2 eV. In our own tests, HSE06 in the whole stack differed from its edges alone by a mean of 0.15 eV, and by up to 0.7 (25%). An electrode twice as thick moved two stacks' barriers by up to 0.07 eV (3%), and Quantum ESPRESSO matched VASP's PBEsol barriers to a mean of 0.01 eV (under 1%). Faces of nearly the same energy can have very different barriers, and the search can miss a lower one. Between HfO₂, Hf₀.₅Zr₀.₅O₂ and ZrO₂ on one electrode, beyond the usual shift between those films, 30% of the barriers differed by over 0.25 eV (14% of their mean), and the worst by 2.5 eV, which can reverse the change on switching. So such a difference may come from the face that was found, and not from the film or electrode."], "members": [{"member": "Pt(001)", "note": "Its cell has 15 Å², with an electrode strained by up to 1%.", "HSE06's edges on r²SCAN+rVV10's line-up": 1.79}, {"member": "RuO₂-ended SrRuO₃(001)", "note": "Its cell has 15 Å², with an electrode strained by up to 1%. It has doubts on the k-mesh, spin and carriers that may spill into the film in r²SCAN+rVV10.", "HSE06's edges on r²SCAN+rVV10's line-up": 1.9}]}, {"quantity": "the electron barrier at the top electrode, with the polarisation pointing away from it, in eV", "methods_and_checks": ["Each is a shorted, periodic stack at 0 K, relaxed in r²SCAN+rVV10 in VASP from one domain, with interfaces that the learned potential PET-MAD proposed. The other methods are single points on that structure. The electrodes are strained onto the film, by amounts and in cells that can differ between members. An alloy is one ordered arrangement. A stack with an electrode of pure Fe, Co or Ni has collinear spin, and any other has no spin, even if it's magnetic. A barrier is the distance from the Fermi level to the film's band edge, extrapolated to its outermost cations along the straight line of the electrostatic potential at its middle's atoms, whose slope is the field. In a polar (001) fluorite that line is fitted with a tail from each face, which falls to 31% a plane, so its field is the one that the middle would have without the faces' distortions. These ideal interfaces miss our marks against measured ones, which are rough, oxidised and full of defects. Our 52 barriers with HSE06's edges are a mean of 0.6 eV (28%) off, counting three that we couldn't calculate as wholly wrong, and their changes between electrodes 0.47 eV (94%), with 71% of signs right. In GaN the Fermi level always came out too near the valence band, by up to 1.2 eV. In our own tests, HSE06 in the whole stack differed from its edges alone by a mean of 0.15 eV, and by up to 0.7 (25%). An electrode twice as thick moved two stacks' barriers by up to 0.07 eV (3%), and Quantum ESPRESSO matched VASP's PBEsol barriers to a mean of 0.01 eV (under 1%). Faces of nearly the same energy can have very different barriers, and the search can miss a lower one. Between HfO₂, Hf₀.₅Zr₀.₅O₂ and ZrO₂ on one electrode, beyond the usual shift between those films, 30% of the barriers differed by over 0.25 eV (14% of their mean), and the worst by 2.5 eV, which can reverse the change on switching. So such a difference may come from the face that was found, and not from the film or electrode."], "members": [{"member": "Pt(001)", "note": "Its cell has 15 Å², with an electrode strained by up to 1%.", "r²SCAN+rVV10": 1.26, "PBEsol": 1.05, "LDA": 1.0, "RPBE": 1.09, "TASK": 1.55}, {"member": "RuO₂-ended SrRuO₃(001)", "note": "Its cell has 15 Å², with an electrode strained by up to 1%. It has doubts on the k-mesh, spin and carriers that may spill into the film in r²SCAN+rVV10.", "r²SCAN+rVV10": 1.38, "PBEsol": 1.05, "LDA": 1.0, "RPBE": 1.13, "TASK": 1.65}], "agreement": {"margin": 0.05, "all methods": {"on_each_member's_sign": {"agree": 2, "disagree": 0}, "on_each_pair's_order": {"agree": 0, "disagree": 0, "too_close_to_tell": 1}}, "PBEsol against r²SCAN+rVV10": {"on_each_member's_sign": {"agree": 2, "disagree": 0}, "on_each_pair's_order": {"agree": 0, "disagree": 0, "too_close_to_tell": 1}, "mean_difference": -0.27, "mean_absolute_difference_as_percent_of_the_mean_size": 20.5, "mean_absolute_difference_in_changes_between_members_as_percent_of_their_mean_size": 100.0}, "LDA against r²SCAN+rVV10": {"on_each_member's_sign": {"agree": 2, "disagree": 0}, "on_each_pair's_order": {"agree": 0, "disagree": 0, "too_close_to_tell": 1}, "mean_difference": -0.32, "mean_absolute_difference_as_percent_of_the_mean_size": 24.2, "mean_absolute_difference_in_changes_between_members_as_percent_of_their_mean_size": 100.0}, "RPBE against r²SCAN+rVV10": {"on_each_member's_sign": {"agree": 2, "disagree": 0}, "on_each_pair's_order": {"agree": 0, "disagree": 0, "too_close_to_tell": 1}, "mean_difference": -0.21, "mean_absolute_difference_as_percent_of_the_mean_size": 15.9, "mean_absolute_difference_in_changes_between_members_as_percent_of_their_mean_size": 66.7}, "TASK against r²SCAN+rVV10": {"on_each_member's_sign": {"agree": 2, "disagree": 0}, "on_each_pair's_order": {"agree": 1, "disagree": 0}, "mean_difference": 0.28, "mean_absolute_difference_as_percent_of_the_mean_size": 21.2, "mean_absolute_difference_in_changes_between_members_as_percent_of_their_mean_size": 16.7}}}, {"quantity": "the upward polarisation in the film's middle, as a share of the bulk's at the same strain, after relaxing from the upward state", "methods_and_checks": ["Each is a shorted, periodic stack at 0 K, relaxed in r²SCAN+rVV10 in VASP from one domain, with interfaces that the learned potential PET-MAD proposed. The other methods are single points on that structure. The electrodes are strained onto the film, by amounts and in cells that can differ between members. An alloy is one ordered arrangement. A stack with an electrode of pure Fe, Co or Ni has collinear spin, and any other has no spin, even if it's magnetic. The barriers' changes on switching also miss our mark. Eight are a mean of 0.7 eV (130%) from measured ones, which is worse than guessing no change. SrRuO₃'s screening length on BaTiO₃ is 2.1 and 3.4 times two measured ones. An electrode twice as thick moved two stacks' changes by 0.05 eV (14 and 10%). Faces of nearly the same energy can have very different barriers, and the search can miss a lower one. Between HfO₂, Hf₀.₅Zr₀.₅O₂ and ZrO₂ on one electrode, beyond the usual shift between those films, 30% of the barriers differed by over 0.25 eV (14% of their mean), and the worst by 2.5 eV, which can reverse the change on switching. So such a difference may come from the face that was found, and not from the film or electrode."], "members": [{"member": "Pt(001)", "note": "Its cell has 15 Å², with an electrode strained by up to 1%.", "r²SCAN+rVV10": 0.97}, {"member": "RuO₂-ended SrRuO₃(001)", "note": "Its cell has 15 Å², with an electrode strained by up to 1%. It has doubts on the k-mesh, spin and carriers that may spill into the film in r²SCAN+rVV10.", "r²SCAN+rVV10": 0.82}]}, {"quantity": "the top electrode's electron barrier with the polarisation pointing away from it, less that with it pointing towards it, in eV", "methods_and_checks": ["Each is a shorted, periodic stack at 0 K, relaxed in r²SCAN+rVV10 in VASP from one domain, with interfaces that the learned potential PET-MAD proposed. The other methods are single points on that structure. The electrodes are strained onto the film, by amounts and in cells that can differ between members. An alloy is one ordered arrangement. A stack with an electrode of pure Fe, Co or Ni has collinear spin, and any other has no spin, even if it's magnetic. A barrier is the distance from the Fermi level to the film's band edge, extrapolated to its outermost cations along the straight line of the electrostatic potential at its middle's atoms, whose slope is the field. In a polar (001) fluorite that line is fitted with a tail from each face, which falls to 31% a plane, so its field is the one that the middle would have without the faces' distortions. A cubic electrode on a perovskite starts from one registry in both polarities, and otherwise each polarity has its own lowest interfaces. A change in their bonding can outweigh the imperfect screening, and reverse the sign. The barriers' changes on switching also miss our mark. Eight are a mean of 0.7 eV (130%) from measured ones, which is worse than guessing no change. SrRuO₃'s screening length on BaTiO₃ is 2.1 and 3.4 times two measured ones. An electrode twice as thick moved two stacks' changes by 0.05 eV (14 and 10%). Faces of nearly the same energy can have very different barriers, and the search can miss a lower one. Between HfO₂, Hf₀.₅Zr₀.₅O₂ and ZrO₂ on one electrode, beyond the usual shift between those films, 30% of the barriers differed by over 0.25 eV (14% of their mean), and the worst by 2.5 eV, which can reverse the change on switching. So such a difference may come from the face that was found, and not from the film or electrode."], "members": [{"member": "Pt(001)", "note": "Its cell has 15 Å², with an electrode strained by up to 1%.", "r²SCAN+rVV10": 0.34, "PBEsol": 0.31, "LDA": 0.33, "RPBE": 0.33, "TASK": 0.44}, {"member": "RuO₂-ended SrRuO₃(001)", "note": "Its cell has 15 Å², with an electrode strained by up to 1%. It has doubts on the k-mesh, spin and carriers that may spill into the film in r²SCAN+rVV10.", "r²SCAN+rVV10": 1.41, "PBEsol": 1.23, "LDA": 1.19, "RPBE": 1.28, "TASK": 1.6}], "agreement": {"margin": 0.05, "all methods": {"on_each_member's_sign": {"agree": 2, "disagree": 0}, "on_each_pair's_order": {"agree": 1, "disagree": 0}}, "PBEsol against r²SCAN+rVV10": {"on_each_member's_sign": {"agree": 2, "disagree": 0}, "on_each_pair's_order": {"agree": 1, "disagree": 0}, "mean_difference": -0.105, "mean_absolute_difference_as_percent_of_the_mean_size": 12.0, "mean_absolute_difference_in_changes_between_members_as_percent_of_their_mean_size": 14.0}, "LDA against r²SCAN+rVV10": {"on_each_member's_sign": {"agree": 2, "disagree": 0}, "on_each_pair's_order": {"agree": 1, "disagree": 0}, "mean_difference": -0.115, "mean_absolute_difference_as_percent_of_the_mean_size": 13.1, "mean_absolute_difference_in_changes_between_members_as_percent_of_their_mean_size": 19.6}, "RPBE against r²SCAN+rVV10": {"on_each_member's_sign": {"agree": 2, "disagree": 0}, "on_each_pair's_order": {"agree": 1, "disagree": 0}, "mean_difference": -0.07, "mean_absolute_difference_as_percent_of_the_mean_size": 8.0, "mean_absolute_difference_in_changes_between_members_as_percent_of_their_mean_size": 11.2}, "TASK against r²SCAN+rVV10": {"on_each_member's_sign": {"agree": 2, "disagree": 0}, "on_each_pair's_order": {"agree": 1, "disagree": 0}, "mean_difference": 0.145, "mean_absolute_difference_as_percent_of_the_mean_size": 16.6, "mean_absolute_difference_in_changes_between_members_as_percent_of_their_mean_size": 8.4}}}, {"quantity": "the top electrode's effective screening length, in Å", "methods_and_checks": ["Each is a shorted, periodic stack at 0 K, relaxed in r²SCAN+rVV10 in VASP from one domain, with interfaces that the learned potential PET-MAD proposed. The other methods are single points on that structure. The electrodes are strained onto the film, by amounts and in cells that can differ between members. An alloy is one ordered arrangement. A stack with an electrode of pure Fe, Co or Ni has collinear spin, and any other has no spin, even if it's magnetic. A barrier is the distance from the Fermi level to the film's band edge, extrapolated to its outermost cations along the straight line of the electrostatic potential at its middle's atoms, whose slope is the field. In a polar (001) fluorite that line is fitted with a tail from each face, which falls to 31% a plane, so its field is the one that the middle would have without the faces' distortions. The effective screening length is ε₀ times the barrier's change on switching, over the displacement field's. A cubic electrode on a perovskite starts from one registry in both polarities, and otherwise each polarity has its own lowest interfaces. A change in their bonding can outweigh the imperfect screening, and reverse the sign. The barriers' changes on switching also miss our mark. Eight are a mean of 0.7 eV (130%) from measured ones, which is worse than guessing no change. SrRuO₃'s screening length on BaTiO₃ is 2.1 and 3.4 times two measured ones. An electrode twice as thick moved two stacks' changes by 0.05 eV (14 and 10%). Faces of nearly the same energy can have very different barriers, and the search can miss a lower one. Between HfO₂, Hf₀.₅Zr₀.₅O₂ and ZrO₂ on one electrode, beyond the usual shift between those films, 30% of the barriers differed by over 0.25 eV (14% of their mean), and the worst by 2.5 eV, which can reverse the change on switching. So such a difference may come from the face that was found, and not from the film or electrode."], "members": [{"member": "Pt(001)", "note": "Its cell has 15 Å², with an electrode strained by up to 1%.", "r²SCAN+rVV10": 0.017}, {"member": "RuO₂-ended SrRuO₃(001)", "note": "Its cell has 15 Å², with an electrode strained by up to 1%. It has doubts on the k-mesh, spin and carriers that may spill into the film in r²SCAN+rVV10.", "r²SCAN+rVV10": 0.085}]}, {"quantity": "the field along the polarisation, in MV/cm", "methods_and_checks": ["Each is a shorted, periodic stack at 0 K, relaxed in r²SCAN+rVV10 in VASP from one domain, with interfaces that the learned potential PET-MAD proposed. The other methods are single points on that structure. The electrodes are strained onto the film, by amounts and in cells that can differ between members. An alloy is one ordered arrangement. A stack with an electrode of pure Fe, Co or Ni has collinear spin, and any other has no spin, even if it's magnetic. A barrier is the distance from the Fermi level to the film's band edge, extrapolated to its outermost cations along the straight line of the electrostatic potential at its middle's atoms, whose slope is the field. In a polar (001) fluorite that line is fitted with a tail from each face, which falls to 31% a plane, so its field is the one that the middle would have without the faces' distortions. A cubic electrode on a perovskite starts from one registry in both polarities, and otherwise each polarity has its own lowest interfaces. A change in their bonding can outweigh the imperfect screening, and reverse the sign. The barriers' changes on switching also miss our mark. Eight are a mean of 0.7 eV (130%) from measured ones, which is worse than guessing no change. SrRuO₃'s screening length on BaTiO₃ is 2.1 and 3.4 times two measured ones. An electrode twice as thick moved two stacks' changes by 0.05 eV (14 and 10%). Faces of nearly the same energy can have very different barriers, and the search can miss a lower one. Between HfO₂, Hf₀.₅Zr₀.₅O₂ and ZrO₂ on one electrode, beyond the usual shift between those films, 30% of the barriers differed by over 0.25 eV (14% of their mean), and the worst by 2.5 eV, which can reverse the change on switching. So such a difference may come from the face that was found, and not from the film or electrode."], "members": [{"member": "Pt(001)", "note": "Its cell has 15 Å², with an electrode strained by up to 1%.", "r²SCAN+rVV10": -0.81, "PBEsol": -0.75, "LDA": -0.79, "RPBE": -0.79, "TASK": -1.05}, {"member": "RuO₂-ended SrRuO₃(001)", "note": "Its cell has 15 Å², with an electrode strained by up to 1%. It has doubts on the k-mesh, spin and carriers that may spill into the film in r²SCAN+rVV10.", "r²SCAN+rVV10": -3.44, "PBEsol": -2.99, "LDA": -2.9, "RPBE": -3.12, "TASK": -3.92}], "agreement": {"margin": 0.3, "all methods": {"on_each_member's_sign": {"agree": 2, "disagree": 0}, "on_each_pair's_order": {"agree": 1, "disagree": 0}}, "PBEsol against r²SCAN+rVV10": {"on_each_member's_sign": {"agree": 2, "disagree": 0}, "on_each_pair's_order": {"agree": 1, "disagree": 0}, "mean_difference": 0.255, "mean_absolute_difference_as_percent_of_the_mean_size": 12.0, "mean_absolute_difference_in_changes_between_members_as_percent_of_their_mean_size": 14.8}, "LDA against r²SCAN+rVV10": {"on_each_member's_sign": {"agree": 2, "disagree": 0}, "on_each_pair's_order": {"agree": 1, "disagree": 0}, "mean_difference": 0.28, "mean_absolute_difference_as_percent_of_the_mean_size": 13.2, "mean_absolute_difference_in_changes_between_members_as_percent_of_their_mean_size": 19.8}, "RPBE against r²SCAN+rVV10": {"on_each_member's_sign": {"agree": 2, "disagree": 0}, "on_each_pair's_order": {"agree": 1, "disagree": 0}, "mean_difference": 0.17, "mean_absolute_difference_as_percent_of_the_mean_size": 8.0, "mean_absolute_difference_in_changes_between_members_as_percent_of_their_mean_size": 11.4}, "TASK against r²SCAN+rVV10": {"on_each_member's_sign": {"agree": 2, "disagree": 0}, "on_each_pair's_order": {"agree": 1, "disagree": 0}, "mean_difference": -0.36, "mean_absolute_difference_as_percent_of_the_mean_size": 16.9, "mean_absolute_difference_in_changes_between_members_as_percent_of_their_mean_size": 9.1}}}]}